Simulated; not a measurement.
{"formula": "LaYO3", "space_group": "Ibca", "property": "quasiparticle band gap", "method": {"name": "G₀W₀ from r²SCAN, without phonons or spin–orbit coupling, but for the values that name the coupling", "program": "dft", "known_error": "In our tests on 25 oxides such as SnO₂, CaO and LaAlO₃, G₀W₀ from r²SCAN missed 12 measured band gaps by 0.4 eV on average, either way, and lay 0.3 above 13 edges of absorption."}, "notes": ["r²SCAN puts the empty f levels of La among the d levels and mixes the two, which GW on fixed orbitals can't undo. Where those states form the conduction bottom, the gap can come out too wide. In our tests on eleven such crystals, a start from HSE06 gave from 0.7 eV less to 0.5 more than one from r²SCAN, and 0.2 less in the median, where in other wide gaps it gives 0.2 to 0.5 more.", "For the gap with spin–orbit coupling, each band edge is moved as the coupling moves it in r²SCAN.", "Excitons absorb light below this gap: by some tens of meV in a covalent semiconductor, by up to several tenths of an eV in an oxide, and by 1 to 4 eV where molecular ions or separate groups, such as NO₂⁻ or VO₄³⁻, hold them.", "The DFT code gives the quasiparticle levels, and our own scripts extrapolate them in plane waves and k-points and interpolate them onto a denser mesh of k-points.", "Coordinates of k are in the reciprocal axes of the conventional cell."], "caution": "Some of these results are doubtful; see the notes after them.", "structure": {"cell": {"a": 10.971, "b": 10.992, "c": 11.023}, "sites": [["La", "8a", 0, 0, 0], ["La", "8d", 0.25, 0.2236, 0], ["Y", "8c", 0.2182, 0, 0.25], ["Y", "8e", 0, 0.25, 0.2779], ["O", "16f", 0.098, 0.142, 0.1342], ["O", "16f", 0.1308, 0.1037, 0.8497], ["O", "16f", 0.1404, 0.1262, 0.3907]], "relaxed_in": "r²SCAN", "starting_structure": "an ordered model of a disordered alloy, made by putting other elements into a structure from the Materials Project or the Crystallography Open Database and relaxing it with the learned potential PET-OMat"}, "values": {"band_gap_eV": 5.73, "gap_type": "indirect, but nearly direct", "valence_top_at": "zone-boundary point k = (0, 0, 1)", "conduction_bottom_at": "Γ", "least_direct_gap_eV": 5.75, "least_direct_gap_at": "Γ", "numerical_error_eV": 0.09, "quasiparticle_weight_at_valence_top": 0.76, "quasiparticle_weight_at_conduction_bottom": 0.83, "gap_between_the_same_states_in_r²SCAN_eV": 4.25, "gap_between_the_same_states_with_bare_exchange_eV": 13.4, "band_gap_with_spin_orbit_eV": 5.72, "least_direct_gap_with_spin_orbit_eV": 5.73}, "ground_state": {"method": "r²SCAN", "program": "dft", "energy_above_hull_meV_per_atom": 32, "band_gap_eV": 4.22, "magnetic_order": "none"}, "notes_on_the_results": {"notes": ["Other k-points, in another valley or along a flat band, lie so near an edge in energy that whether the gap is direct is too close to tell. Taken at face value, the valence band is 0.02 eV lower at Γ than at the zone-boundary point k = (0, 0, 1).", "In r²SCAN the valence-band top is at Γ, where G₀W₀'s band is too near its own top to tell which is higher.", "On 8 k-points, with the screening and the empty bands cut off at 100 eV, G₀W₀'s gap is an unconverged 5.20 eV. Extrapolating the mesh, from 4 and 8 points, changes that by 0.00 eV. Extrapolating the basis, by runs with harder PAW files and cutoffs of up to 260 eV on a coarser mesh, and by a remainder that is fitted to higher cutoffs in small cells, changes it by +0.53 eV. The numerical error is about ±0.09 eV, mostly from the basis.", "Spin–orbit coupling changes r²SCAN's gap by under 0.02 eV.", "The remaining notes are on the crystal's structure and ground state.", "Another structure of this formula, one from the Materials Project in space group Pnma, lies 16 meV per atom below the crystal."]}, "run_times": {"this_property": ["G₀W₀@r²SCAN quasiparticle energies with their ground state, 3 runs (40 atoms): from 58 s (4 k-points, 1,669 bands, 100 eV screening cutoff) to 2.0 min (2×2×2 k-mesh, 1,669 bands, 100 eV screening cutoff) on 16 vCPUs (AMD EPYC), summing to 4.3 min.", "G₀W₀@r²SCAN quasiparticle energies with their ground state, 2 runs (40 atoms, 1 k-point): 50 s (1,669 bands, 100 eV screening cutoff) and 87 s (1,784 bands, 105 eV screening cutoff) on 4 vCPUs (AMD EPYC).", "G₀W₀@r²SCAN quasiparticle energies with their ground state (40 atoms, 1 k-point, 6,487 bands, 260 eV screening cutoff): 4.2 min on 60 vCPUs (AMD EPYC).", "r²SCAN+SOC single point with band energies (40 atoms, 16 k-points, with a search for the band edges over many further k-points): 75 s on 16 vCPUs (AMD EPYC).", "Together these used 5.9 vCPU-hours."]}}